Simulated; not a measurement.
{"material": "amorphous SiO₂/largely crystalline HfO₂ with an oxide layer of 75% W and 25% Y", "family": "dipole layers between amorphous silica and largely crystalline hafnia", "design": {"dopant": "Y", "codopant": "W", "share": 75}, "added_cations_1e14_per_cm2": {"W": 5.44, "Y": 1.81}, "method": "Learned potentials made this structure. NEP89 quenched the two films, and PET-MAD relaxed them, and then, with every mass set to 25 u, melted the middle of the stack at 5000 K, held it at 3200 K for 4.5 ps, cooled it to 1400 K in 9 ps and then to 100 K, and relaxed it. r²SCAN at 500 eV (PAW, Γ point, dipole correction) then relaxed it for up to 12 steps, towards 0.12 eV/Å. Atoms tagged 0 stayed where the potentials put them, and those tagged 2 moved as one body. The undoped stacks' and crystalline oxides' values were calculated beforehand in the DFT code, with the same PAW files. A threshold shift is the vacuum step of a blank, which is the same stack with a layer of HfO₂, less this stack's.", "check_against_measurements": "This method missed its check: for six elements, differences between mean shifts were 0.32 V off, where 0.25 was allowed and predicting no change gives 0.44. That supports a large change's direction, and not its size. The other quantities are unchecked. No measured shift was compared for W. Measured with Y alone, in other stacks: −0.14 V for 0.1 nm of its oxide, and −0.22 V for 0.7 nm (Zheng et al., IEEE Transactions on Electron Devices, 2022).", "limits": "There is no silicon channel, gate metal or fixed charge, and the layer was put at the interface by hand. The potentials have no explicit long-range electrostatics. PET-MAD's energies favour large dipoles more than r²SCAN's do, so it probably exaggerates differences between layers. The slab's free faces can set its gap. The melt's height is fixed by an assumed volume for each oxide, which the added thickness mostly repeats.", "note": "This is one small glass. Its step scatters from glass to glass by 0.6 to 1.2 V, depending on the layer, so only the mean of many is a prediction. A state's shares are as the DFT code divides it among the atoms, and another division would give other shares.", "zero_of_the_shifts": "The blank only adds HfO₂ to HfO₂, which should shift nothing, yet its vacuum step lies 0.26 ± 0.05 V from that of the stack with no layer, for an unknown cause. So the zero of these shifts is unsure by about that much, and those from the blank were mostly more negative than the measured ones. This layer's mean shift is negative from the blank and positive from the stack with no layer, so the calculation doesn't show which way it moves a threshold.", "threshold_shift_of_all_cells_V": {"mean": -0.235, "standard_error": 0.076, "cells": 127, "mean_from_the_stack_with_no_layer": 0.027}, "r2SCAN": {"vacuum_step_hafnia_less_silica_eV": -1.374, "slab_gap_eV": 2.604, "highest_filled_state_shares": {"Si": 0.03, "O": 0.95, "Hf": 0.0, "W": 0.0, "Y": 0.01}, "lowest_empty_state_shares": {"Si": 0.0, "O": 0.38, "Hf": 0.05, "W": 0.56, "Y": 0.0}, "threshold_shift_V": -0.539, "largest_force_left_eV_per_angstrom": 0.089, "dopants": {"W": {"effective_coordination_number": 4.77, "oxygen_bond_angstrom": 1.845, "share_of_its_oxygens_on_Si": 0.2, "share_of_its_oxygens_on_Hf": 0.7}, "Y": {"effective_coordination_number": 4.2, "oxygen_bond_angstrom": 2.204, "share_of_its_oxygens_on_Si": 0.56, "share_of_its_oxygens_on_Hf": 0.33}}, "Si_O_Si_bridges": 41, "oxygens_on_one_Si": 14, "O_O_bonds": 0}, "structure_from_the_learned_potentials": {"cell_angstrom": [10.5, 10.5, 30.0], "elements": "Si Si O O O O Si Si O Si Si Si O O Si O O O O O Si Si Si O Si Si O O Si Si O Si O O O O O Si Si O O O O O O O O O O O Si O Si O O O Si O O O Si O O O O O O O O Si Si O O O O O O O O Hf Hf O Hf Hf O O Hf O O Hf Hf O O O Hf O O O O O O O Hf O O Hf Hf Hf Hf O O Hf Hf O O O Hf Hf O O O O O O Hf O O Hf Hf O O O O Hf O O Hf O O O Hf O Hf O O W O O Y O O W O O W O O O O W O O O O O O W Y W O O O O", "tags": "01010001011101111101010101100000111011110001101110110101101000011001101012222211222222211221121212121111111222211221222111212212121221111122111111111111111111111111111111111", "positions_angstrom": [[0.085, 1.847, 6.109], [1.027, 8.181, 9.182], [5.733, 1.923, 8.772], [1.764, 4.581, 10.708], [9.48, 2.924, 5.478], [9.494, 8.159, 6.049], [8.336, 3.964, 6.105], [1.707, 8.728, 12.108], [6.788, 7.422, 5.819], [3.344, 4.376, 10.985], [6.802, 1.37, 9.877], [3.189, 10.158, 16.755], [6.843, 3.628, 5.53], [5.333, 8.254, 11.709], [2.707, 0.434, 14.084], [3.415, 3.758, 12.488], [5.012, 8.095, 9.261], [1.445, 1.124, 14.809], [8.656, 5.58, 6.0], [0.32, 2.387, 11.683], [0.212, 9.227, 6.4], [8.596, 5.524, 11.999], [4.4, 2.756, 8.377], [7.451, 8.508, 14.612], [8.275, 7.118, 6.481], [8.563, 7.159, 9.628], [1.503, 8.981, 10.513], [4.267, 8.167, 5.038], [3.259, 9.254, 5.788], [3.869, 7.798, 8.156], [1.657, 8.867, 5.677], [5.261, 3.991, 5.791], [3.803, 1.546, 13.723], [8.194, 5.79, 10.445], [2.806, 7.574, 12.333], [4.216, 2.88, 5.166], [2.274, 10.083, 12.8], [3.93, 3.15, 13.877], [6.05, 8.76, 10.322], [3.836, 3.416, 9.76], [1.594, 2.156, 5.56], [10.28, 0.24, 5.913], [2.362, 7.375, 8.584], [3.578, 9.907, 15.132], [1.942, 9.155, 16.944], [8.092, 7.309, 8.101], [8.361, 1.543, 9.233], [3.29, 3.661, 15.276], [6.992, 2.026, 11.317], [3.715, 9.208, 7.358], [0.36, 3.836, 11.024], [7.599, 8.251, 10.328], [5.203, 6.975, 5.717], [0.286, 3.658, 15.184], [8.313, 3.641, 7.685], [7.656, 3.033, 15.584], [0.098, 1.929, 15.318], [0.012, 2.103, 7.711], [10.201, 7.32, 9.648], [4.516, 6.73, 7.157], [3.172, 1.799, 5.837], [5.078, 5.465, 5.091], [3.427, 1.845, 7.448], [4.202, 5.771, 11.09], [9.984, 3.734, 9.653], [3.462, 0.288, 5.281], [4.916, 3.97, 7.403], [3.016, 1.212, 17.014], [8.563, 6.989, 12.713], [9.313, 2.744, 8.579], [4.335, 7.015, 12.168], [0.502, 9.185, 8.019], [6.231, 0.761, 18.902], [4.366, 4.249, 23.15], [1.889, 2.494, 24.907], [4.698, 5.998, 24.961], [9.948, 2.491, 24.962], [1.889, 5.996, 24.908], [0.701, 9.761, 20.544], [5.723, 6.15, 17.943], [3.255, 9.495, 23.434], [7.138, 9.497, 24.906], [5.843, 7.744, 24.536], [0.592, 4.241, 24.537], [4.366, 0.746, 23.15], [1.838, 7.746, 22.949], [0.591, 7.742, 24.536], [1.156, 6.403, 18.867], [9.826, 9.367, 18.067], [0.594, 0.742, 24.537], [8.506, 9.494, 23.434], [0.292, 8.342, 12.794], [4.006, 6.844, 16.822], [9.618, 0.743, 23.149], [3.433, 3.134, 17.182], [7.088, 7.742, 22.949], [4.459, 9.558, 17.637], [1.889, 9.494, 24.907], [9.55, 4.342, 19.891], [7.14, 5.997, 24.909], [8.295, 2.478, 21.371], [5.397, 7.658, 19.334], [7.545, 4.29, 20.686], [1.761, 3.502, 18.091], [5.793, 5.594, 20.935], [1.798, 7.53, 20.747], [9.491, 6.187, 19.068], [3.254, 5.998, 23.434], [5.841, 0.745, 24.537], [4.697, 9.495, 24.961], [7.136, 2.494, 24.906], [2.14, 7.238, 17.343], [8.425, 8.615, 16.655], [9.949, 5.992, 24.959], [1.838, 4.245, 22.951], [9.476, 6.891, 17.035], [8.505, 2.492, 23.435], [8.505, 5.993, 23.434], [4.695, 2.498, 24.962], [8.219, 9.295, 21.345], [3.568, 0.525, 19.499], [6.646, 7.673, 16.917], [9.616, 4.241, 23.15], [5.925, 2.909, 20.592], [3.255, 2.497, 23.434], [7.088, 0.744, 22.95], [3.22, 2.584, 21.302], [5.84, 4.246, 24.538], [10.424, 2.859, 18.608], [7.085, 4.246, 22.951], [8.276, 6.135, 21.294], [1.838, 0.747, 22.949], [9.616, 7.744, 23.147], [6.875, 7.58, 20.83], [7.389, 5.464, 18.843], [8.714, 0.518, 19.736], [7.021, 1.048, 20.825], [3.017, 5.949, 21.224], [4.367, 7.747, 23.148], [9.948, 9.492, 24.961], [2.091, 0.906, 20.866], [8.166, 7.986, 19.237], [4.287, 4.299, 20.65], [5.712, 9.606, 20.796], [9.857, 4.571, 17.478], [9.024, 8.592, 13.528], [9.417, 1.578, 14.329], [9.816, 8.928, 15.132], [8.896, 1.676, 12.297], [10.058, 4.863, 12.039], [6.154, 5.32, 15.953], [6.951, 1.586, 17.485], [7.591, 0.128, 16.636], [7.618, 4.533, 12.865], [10.201, 5.255, 15.882], [0.657, 1.86, 20.104], [1.212, 6.245, 15.757], [6.245, 10.335, 10.086], [8.7, 5.501, 14.916], [6.983, 4.345, 14.695], [8.098, 2.657, 18.313], [5.528, 3.491, 14.002], [2.931, 8.142, 19.172], [4.395, 4.525, 18.603], [10.36, 1.766, 16.897], [5.472, 2.414, 16.91], [9.536, 9.39, 19.84], [5.278, 7.957, 15.214], [4.323, 9.371, 19.581], [8.639, 9.971, 12.522], [3.13, 9.298, 21.25], [4.887, 6.621, 13.628], [10.278, 7.559, 20.452]]}, "structure_after_r2SCAN": {"cell_angstrom": [10.5, 10.5, 30.0], "elements": "Si Si O O O O Si Si O Si Si Si O O Si O O O O O Si Si Si O Si Si O O Si Si O Si O O O O O Si Si O O O O O O O O O O O Si O Si O O O Si O O O Si O O O O O O O O Si Si O O O O O O O O Hf Hf O Hf Hf O O Hf O O Hf Hf O O O Hf O O O O O O O Hf O O Hf Hf Hf Hf O O Hf Hf O O O Hf Hf O O O O O O Hf O O Hf Hf O O O O Hf O O Hf O O O Hf O Hf O O W O O Y O O W O O W O O O O W O O O O O O W Y W O O O O", "tags": "01010001011101111101010101100000111011110001101110110101101000011001101012222211222222211221121212121111111222211221222111212212121221111122111111111111111111111111111111111", "positions_angstrom": [[0.085, 1.847, 6.109], [1.034, 8.178, 9.167], [5.733, 1.923, 8.772], [1.8, 4.629, 10.644], [9.48, 2.924, 5.478], [9.494, 8.159, 6.049], [8.336, 3.964, 6.105], [1.771, 8.701, 12.042], [6.788, 7.422, 5.819], [3.371, 4.398, 10.94], [6.789, 1.362, 9.875], [3.304, 10.04, 16.618], [6.843, 3.628, 5.53], [5.361, 8.249, 11.691], [2.824, 0.396, 13.966], [3.433, 3.779, 12.437], [5.018, 8.091, 9.251], [1.575, 1.09, 14.7], [8.656, 5.58, 6.0], [0.408, 2.402, 11.627], [0.212, 9.227, 6.4], [8.652, 5.487, 11.916], [4.4, 2.756, 8.377], [7.539, 8.394, 14.539], [8.275, 7.118, 6.481], [8.579, 7.15, 9.612], [1.542, 8.997, 10.466], [4.267, 8.167, 5.038], [3.259, 9.254, 5.788], [3.869, 7.798, 8.156], [1.657, 8.867, 5.677], [5.261, 3.991, 5.791], [3.904, 1.507, 13.562], [8.218, 5.754, 10.377], [2.851, 7.536, 12.278], [4.216, 2.88, 5.166], [2.351, 10.056, 12.697], [4.01, 3.105, 13.763], [6.068, 8.748, 10.3], [3.841, 3.399, 9.752], [1.594, 2.156, 5.56], [10.28, 0.24, 5.913], [2.362, 7.375, 8.584], [3.702, 9.87, 14.995], [2.075, 9.012, 16.77], [8.092, 7.309, 8.101], [8.374, 1.558, 9.269], [3.398, 3.574, 15.184], [6.982, 1.979, 11.33], [3.715, 9.208, 7.358], [0.42, 3.85, 10.975], [7.614, 8.233, 10.325], [5.203, 6.975, 5.717], [0.369, 3.548, 15.019], [8.313, 3.641, 7.685], [7.744, 2.894, 15.422], [0.184, 1.834, 15.152], [0.012, 2.103, 7.711], [10.214, 7.323, 9.648], [4.516, 6.73, 7.157], [3.172, 1.799, 5.837], [5.078, 5.465, 5.091], [3.427, 1.845, 7.448], [4.258, 5.772, 11.023], [9.999, 3.742, 9.635], [3.462, 0.288, 5.281], [4.916, 3.97, 7.403], [3.104, 1.076, 16.938], [8.606, 6.948, 12.623], [9.313, 2.744, 8.579], [4.383, 6.99, 12.125], [0.502, 9.185, 8.019], [6.386, 0.566, 18.754], [4.552, 4.053, 22.965], [2.075, 2.298, 24.723], [4.884, 5.803, 24.776], [10.134, 2.296, 24.777], [2.076, 5.8, 24.723], [0.906, 9.568, 20.376], [5.856, 5.972, 17.794], [3.442, 9.3, 23.25], [7.324, 9.302, 24.721], [6.029, 7.549, 24.351], [0.778, 4.045, 24.352], [4.552, 0.551, 22.966], [2.024, 7.551, 22.764], [0.777, 7.546, 24.351], [1.301, 6.244, 18.693], [10.032, 9.178, 17.918], [0.78, 0.546, 24.352], [8.692, 9.299, 23.249], [0.354, 8.302, 12.711], [4.123, 6.672, 16.698], [9.804, 0.547, 22.965], [3.552, 2.996, 17.065], [7.274, 7.546, 22.764], [4.594, 9.399, 17.449], [2.075, 9.298, 24.723], [9.712, 4.162, 19.73], [7.326, 5.802, 24.724], [8.482, 2.278, 21.187], [5.54, 7.483, 19.189], [7.711, 4.085, 20.495], [1.863, 3.379, 17.918], [5.968, 5.414, 20.764], [1.964, 7.336, 20.563], [9.636, 6.018, 18.913], [3.441, 5.802, 23.25], [6.027, 0.549, 24.352], [4.884, 9.299, 24.776], [7.322, 2.298, 24.721], [2.264, 7.097, 17.17], [8.535, 8.474, 16.546], [10.135, 5.797, 24.774], [2.024, 4.049, 22.766], [9.582, 6.743, 16.892], [8.691, 2.296, 23.251], [8.692, 5.797, 23.249], [4.882, 2.303, 24.778], [8.398, 9.14, 21.162], [3.765, 0.351, 19.348], [6.759, 7.53, 16.822], [9.802, 4.045, 22.966], [6.098, 2.71, 20.435], [3.442, 2.302, 23.249], [7.274, 0.548, 22.765], [3.39, 2.393, 21.124], [6.027, 4.051, 24.353], [10.549, 2.694, 18.445], [7.272, 4.051, 22.767], [8.453, 5.945, 21.1], [2.024, 0.552, 22.765], [9.803, 7.548, 22.962], [7.044, 7.387, 20.658], [7.534, 5.311, 18.686], [8.906, 0.35, 19.53], [7.222, 0.84, 20.651], [3.198, 5.765, 21.038], [4.553, 7.551, 22.963], [10.134, 9.297, 24.776], [2.276, 0.725, 20.682], [8.331, 7.834, 19.072], [4.464, 4.108, 20.505], [5.885, 9.419, 20.646], [9.982, 4.422, 17.314], [9.1, 8.536, 13.441], [9.529, 1.457, 14.146], [9.905, 8.848, 15.046], [8.972, 1.599, 12.13], [10.135, 4.888, 11.984], [6.269, 5.192, 15.828], [7.076, 1.429, 17.346], [7.734, -0.018, 16.49], [7.689, 4.453, 12.731], [10.3, 5.142, 15.724], [0.863, 1.659, 19.877], [1.299, 6.14, 15.589], [6.264, 10.318, 10.049], [8.778, 5.393, 14.784], [7.083, 4.231, 14.558], [8.181, 2.536, 18.194], [5.61, 3.427, 13.861], [3.076, 7.985, 18.989], [4.546, 4.329, 18.463], [10.417, 1.645, 16.723], [5.575, 2.208, 16.772], [9.732, 9.219, 19.679], [5.387, 7.903, 15.149], [4.495, 9.186, 19.419], [8.666, 9.908, 12.448], [3.33, 9.086, 21.074], [4.945, 6.569, 13.568], [10.437, 7.389, 20.3]]}, "run_times": ["melt and quench of 2 cells with the learned potential PET-MAD, 64 runs (173 atoms): 2,105 to 6,368 s each on 4 vCPUs (AMD EPYC, Intel Xeon).", "r²SCAN relaxation, 128 runs (173 atoms): 142 to 796 s each on 16 vCPUs (AMD EPYC, Intel Xeon).", "HSE06 single point, 4 runs (173 atoms): 520 to 941 s each on 16 vCPUs (AMD EPYC, Intel Xeon)."]}